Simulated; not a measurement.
{"formula": "C11H8Fe2O7Te2", "space_group": "P-1", "property": "relaxed structure and formation energy", "method": {"name": "r²SCAN+rVV10", "program": "dft", "known_error": "On molecular and organic crystals with hydrogen in our tests, none with a Hubbard U, it put 14 formation energies 0.1 eV per atom below their measured enthalpies, and made volumes 5% too small, on average. Its competing phases and elements may have used any of our builds. Put on one zero, their energies agreed within 0.13 meV per atom in nine of ten, but about one magnetic run in fifty ended in another state."}, "notes": ["The values with spin–orbit coupling rest on a further run, with no atom moved. All the others leave it out.", "The hull is built from a list of measured and predicted phases of these elements, in the same method. Most of those were relaxed by a learned potential and then loosely by DFT, which in a few left the potential's cell as it was.", "In our tests the cohesive energies of 22 transition metals missed by 0.4 eV per atom on average, and a compound carries its elements' errors in proportion.", "The formation energy leaves out zero-point energy, which matters with so much hydrogen.", "The cohesive energy is relative to free atoms, and not to free molecules.", "An organic compound can lie far above the hull and still keep, since its bonds change only over high barriers.", "The groups are judged by their atoms' distances, and leave out bonds to metals.", "A label such as Fe1 counts that element's sites, in the structure's order.", "Our list of phases has no other structure of this formula, so none was compared.", "In a crystal of molecules, the gap in r²SCAN+rVV10 was typically 35 to 45% narrower than by G₀W₀ in our tests."], "values": {"formation_energy_eV_per_atom": -0.383, "energy_above_hull_meV_per_atom": 333, "cohesive_energy_eV_per_atom": 4.99, "band_gap_eV": 2.39, "gap_is_direct": false, "least_direct_gap_eV": 2.41, "density_g_per_cm3": 2.71, "volume_Å3_per_atom": 12.65, "magnetic_order": "none", "formation_energy_with_spin_orbit_eV_per_atom": -0.382, "band_gap_with_spin_orbit_eV": 2.37, "least_direct_gap_with_spin_orbit_eV": 2.38, "covalent_groups_of_non_metals_per_formula_unit": {"C5H8OTe2": 1, "CO": 6}, "dimensions_of_bonding": 0, "is_polar": false, "nearest_neighbours_Å": {"H–C": 1.09, "C–O": 1.15, "C–C": 1.51, "Fe–C": 1.75, "C–Te": 2.16}, "neighbours": {"Fe1 and Fe2": "3 C at 1.75 to 1.76 Å, 2 Te at 2.54 to 2.55 Å and 1 Fe at 2.62 Å", "H1, H2, H3, H4, H5, H6, H7 and H8": "1 C at 1.09 to 1.10 Å", "C1, C2, C5, C8, C9 and C10": "1 O at 1.15 Å and 1 Fe at 1.75 to 1.76 Å (O–C–Fe 177 to 179°)", "C3 and C4": "2 H at 1.09 Å (108 to 110° apart), 1 C at 1.51 Å and 1 Te at 2.16 to 2.17 Å (C–C–Te 118 to 119°)", "C6": "4 C (2 at 1.51, 1 at 1.54 and 1 at 1.56 Å)", "C7 and C11": "2 H at 1.09 to 1.10 Å (110 to 111° apart), 1 O at 1.44 to 1.45 Å and 1 C at 1.54 to 1.56 Å (O–C–C 92°)", "O1, O2, O3, O4, O5 and O6": "1 C at 1.15 Å", "O7": "2 C at 1.44 and 1.45 Å (92° apart)", "Te1 and Te2": "1 C at 2.16 to 2.17 Å and 2 Fe at 2.54 to 2.55 Å"}, "lowest_mixture_of_other_formulas": [{"formula": "H2O", "space_group": "R-3", "share_of_atoms": 0.4, "formation_energy_eV_per_atom": -1.067, "structure_is_from": "the Materials Project"}, {"formula": "C", "share_of_atoms": 0.367}, {"formula": "Fe2O3", "space_group": "R-3c", "share_of_atoms": 0.167, "formation_energy_eV_per_atom": -1.735, "structure_is_from": "the Materials Project"}, {"formula": "Te", "share_of_atoms": 0.067}], "energy_above_that_mixture_meV_per_atom": 333}, "structure": {"cell": {"a": 7.639, "b": 8.942, "c": 12.24, "alpha": 101.6, "beta": 94.15, "gamma": 110.23}, "sites": [["Fe", "2i", 0.0188, 0.3822, 0.2164], ["Fe", "2i", 0.3503, 0.7359, 0.8336], ["H", "2i", 0.0041, 1.0061, 0.6975], ["H", "2i", 0.0163, 0.7954, 0.5303], ["H", "2i", 0.2134, 0.1695, 0.7684], ["H", "2i", 0.2365, 0.8151, 0.4825], ["H", "2i", 0.2453, 0.2365, 0.5884], ["H", "2i", 0.2347, 0.0842, 0.465], ["H", "2i", 0.4606, 0.0168, 0.3743], ["H", "2i", 0.4662, 0.8591, 0.2597], ["C", "2i", 0.0589, 0.5928, 0.2437], ["C", "2i", 0.1032, 0.3758, 0.086], ["C", "2i", 0.1547, 0.0398, 0.7251], ["C", "2i", 0.1677, 0.8309, 0.5565], ["C", "2i", 0.2077, 0.3801, 0.3056], ["C", "2i", 0.2561, 1.0045, 0.6279], ["C", "2i", 0.2893, 0.1339, 0.5555], ["C", "2i", 0.3514, 0.7422, 0.9777], ["C", "2i", 0.3976, 0.5548, 0.8121], ["C", "2i", 0.4229, 0.1283, 0.1719], ["C", "2i", 0.4737, 0.0722, 0.6537], ["O", "2i", 0.0865, 0.731, 0.2631], ["O", "2i", 0.1595, 0.3696, 0.0012], ["O", "2i", 0.2718, 0.0439, 0.1758], ["O", "2i", 0.3266, 0.3762, 0.367], ["O", "2i", 0.3513, 0.7395, 0.0712], ["O", "2i", 0.4329, 0.4382, 0.8014], ["O", "2i", 0.4908, 0.1815, 0.5784], ["Te", "2i", 0.1627, 0.9235, 0.8634], ["Te", "2i", 0.1906, 0.6347, 0.6296]], "relaxed_in": "r²SCAN+rVV10", "before_relaxation": {"source": "a measured one from the Crystallography Open Database", "space_group": "P-1", "cell": {"a": 7.788, "b": 9.073, "c": 12.61, "alpha": 101.49, "beta": 95.49, "gamma": 110.17}, "sites": [["Fe", "2i", 0.0196, 0.3896, 0.2211], ["Fe", "2i", 0.3453, 0.7302, 0.8334], ["H", "2i", 0.0204, 0.99, 0.684], ["H", "2i", 0.0382, 0.7913, 0.5312], ["H", "2i", 0.2013, 0.1416, 0.748], ["H", "2i", 0.2318, 0.8097, 0.4928], ["H", "2i", 0.2377, 0.1987, 0.5795], ["H", "2i", 0.2404, 0.0617, 0.4751], ["H", "2i", 0.4738, 0.0215, 0.3663], ["H", "2i", 0.4828, 0.8827, 0.2654], ["C", "2i", 0.0598, 0.6008, 0.245], ["C", "2i", 0.1008, 0.3819, 0.0935], ["C", "2i", 0.1524, 0.0228, 0.7175], ["C", "2i", 0.1711, 0.8157, 0.5581], ["C", "2i", 0.2155, 0.3929, 0.3104], ["C", "2i", 0.2547, 0.9886, 0.6266], ["C", "2i", 0.287, 0.1131, 0.5546], ["C", "2i", 0.3547, 0.745, 0.9771], ["C", "2i", 0.3882, 0.5467, 0.8179], ["C", "2i", 0.4266, 0.1369, 0.1692], ["C", "2i", 0.4696, 0.0596, 0.6562], ["O", "2i", 0.088, 0.7362, 0.2601], ["O", "2i", 0.1546, 0.3776, 0.0113], ["O", "2i", 0.2764, 0.0552, 0.1721], ["O", "2i", 0.3372, 0.394, 0.3695], ["O", "2i", 0.3574, 0.7481, 0.0684], ["O", "2i", 0.4187, 0.4318, 0.8106], ["O", "2i", 0.4855, 0.1678, 0.5841], ["Te", "2i", 0.1593, 0.9123, 0.8541], ["Te", "2i", 0.1869, 0.6245, 0.6337]]}}, "measured": ["Measured at 183 K: a = 7.788 Å, b = 9.073 Å, c = 12.610 Å, α = 101.49°, β = 95.49° and γ = 110.17° (Harb et al., Organometallics, 2009; COD 4070239). The relaxed volume is 5.8% smaller. In the measured cell, the relaxed fractional coordinates put every atom but H within 0.19 Å of its measured place, and every H within 0.33 Å. A measured place of H is often rough, above all where it was found with X-rays, which hardly see H and put it too near the atom that it is bonded to."], "notes_on_the_results": {"notes": ["DFT reaches this structure both by itself and after a learned potential has taken the relaxation's first steps. No distortion of lower symmetry was looked for, except any that an order of spins or orbitals brings, so the crystal may be unstable against one.", "Its volume ends 6% smaller than in the measured structure from which it began. The calculation leaves out thermal and zero-point expansion.", "The strongest bonds, judged by their lengths, form separate Fe₂H₈C₁₁O₇Te₂ groups, and the shortest contact between those is H–O at 2.26 Å. Between atoms other than H it is O–O at 3.02 Å.", "The formation energy is relative to ferromagnetic bcc Fe, H₂ molecules, graphite, O₂ molecules and trigonal Te.", "No moments survive from a start with parallel spins.", "The band gap is indirect, from a point near k = (0.35, −0.59, 0.58) to Γ. The least direct gap lies at the zone-boundary point k = (0, 0.5, −0.5). Here k is in the reciprocal axes of the conventional cell."]}, "run_times": {"relaxation_and_ground_state": ["The learned potential PET-OMat, first guess at the structure, which DFT may not use (60 atoms): 43 s on 4 vCPUs (AMD EPYC).", "r²SCAN+rVV10 single point, 3 runs (60 atoms): from 12 s (12 k-points) to 42 s (18 k-points, spin-polarised) on 16 vCPUs (Intel Xeon), summing to 92 s.", "r²SCAN+rVV10 relaxation, 4 runs (60 atoms): from 23 s (18 k-points, 2 steps) to 45 s (12 k-points, 13 steps) on 16 vCPUs (Intel Xeon), summing to 2.3 min.", "r²SCAN+rVV10 single point with band energies, 2 runs (60 atoms, 18 k-points): 50 s (bands at 61 k-points) and 97 s (bands at 96 k-points) on 16 vCPUs (Intel Xeon).", "r²SCAN+rVV10+SOC single point with band energies (60 atoms, 12 k-points, bands at 13 k-points): 67 s on 16 vCPUs (Intel Xeon).", "Together these used 2.0 vCPU-hours."]}}